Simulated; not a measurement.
{"material": "amorphous HfTiO₄ on InAs", "family": "amorphous insulators on silicon, germanium and other cubic channels", "design": {"channel": "InAs", "host": "Ti", "guest": "Hf", "share": 0.5, "nitrogen": 0}, "what": "one periodic stack of amorphous HfTiO₄ and InAs(001), with two interfaces", "formula": "Hf25In48Ti25As40O112", "method": "A stack is periodic, with two abrupt interfaces on InAs(001), and has no native oxide, interlayer, hydrogen or fixed charge. Both of the channel's faces end in In. The insulator has just enough extra anions to take the electrons of the faces' cut bonds. The insulator was melted and quenched between the faces by the learned potential PET-MAD, with every mass set to 25 u, under restraints that keep the channel whole, its back bonds free of anions, the anions apart and the film unpolarised. Then r²SCAN relaxed it for up to about eight steps at one k-point, with the channel's inner planes held, and lined up the two sides by the potentials at their atoms. The insulator's edges are medians over 6 cells of the glass alone, which PET-MAD quenched and r²SCAN relaxed. They are from PBE0 with 1/ε∞ of exact exchange, in one snapshot of PET-MAD's zero-point and 300 K vibrations. The channel's edges are HSE06's at r²SCAN's lattice, with the valence edge raised as spin–orbit coupling raises r²SCAN's. The code is our DFT code, but for the channel's lattice and spin–orbit shift and the glass's ε∞, which are VASP's.", "check_against_measurements": {"summary": "This method failed its check, against internal photoemission from one group on 12 channels and photoemission from seven groups on silicon. Between channels, a change in the insulator's conduction edge over the channel's valence edge was 0.68 eV off (root mean square), where 0.5 was allowed and predicting no change gives 0.70. A change of insulator was 0.69 eV off for electrons, against 0.64, and 0.87 for holes, against 0.92. Without silica, both were about twice as far off as predicting no change. Against internal photoemission, the conduction edges of insulators other than silica lay 0.5 eV too low on silicon, on average, and 0.5 eV too high on germanium. Barriers for holes were 0.7 eV too high on average, and Al₂O₃'s and HfO₂'s on silicon 0.9 to 2.3 eV too high. Nine of the alloy channels weren't compared, SiGe among them. The channel's gap, which the barrier for electrons subtracts, is unchecked, as are the density, the permittivity and the bonds.", "properties": {}}, "caveats": ["The potential feels no long-range field, and it sets where the ions near the interface end up, and so the interface's dipole. Melting eight pairs again in r²SCAN moved their mean barriers by up to 0.7 eV, and the standard errors leave that out.", "A stack has a gap if r²SCAN gives it over 0.3 eV at its one k-point. The others are averaged in, and the mean is unsound if they are the majority.", "By our own rule, a cell is partly crystallised if its cations' strongest Bragg peak is over half a perfect crystal's. Glassy ones have 0.15 to 0.4 of it, and some lie between.", "The hybrid's gaps of these glasses can miss those of real films by about 2 eV either way. Silica's is 9.9 eV against a measured 8.9 (Afanas'ev and Stesmans, 2000)."], "this_stack": {"electron_barrier_ev": 2.313, "hole_barrier_ev": 2.582, "r2scan_gap_at_one_k_point_ev": 1.279}, "mean_of_all_stacks": {"electron_barrier_ev": 2.378, "hole_barrier_ev": 2.516, "percent_with_a_gap": 100.0}, "partly_crystallised": false, "strongest_bragg_peak_of_the_cations": 0.197, "mean_atom_of_the_channel_faces": {"bonds_to_insulator_anions": 2.5, "bonds_to_insulator_cations": 0.25, "bonds_along_the_face": 0.125, "share_with_under_four_bonds": 0.0}, "largest_force_left_ev_angstrom": 0.091, "quench_ps": 14.1, "structure_from_learned_potential": {"lattice_angstrom": [[12.219, 0.0, 0.0], [0.0, 12.219, 0.0], [0.0, 0.0, 31.28]], "sites_fractional": [["In", 0.0175, 0.0214, 0.4838], ["In", 0.2392, 0.2473, 0.4937], ["In", 0.9808, 0.4841, 0.4859], ["In", 0.2794, 0.7836, 0.4845], ["In", 0.4766, 0.9701, 0.4883], ["In", 0.7566, 0.2932, 0.482], ["In", 0.4602, 0.4713, 0.4925], ["In", 0.7905, 0.7772, 0.4995], ["As", 0.1233, 0.3717, 0.4412], ["As", 0.3786, 0.1303, 0.4433], ["As", 0.1334, 0.8829, 0.4368], ["As", 0.3669, 0.6174, 0.4406], ["As", 0.6077, 0.3849, 0.4378], ["As", 0.874, 0.1384, 0.4403], ["As", 0.6397, 0.8741, 0.4452], ["As", 0.88, 0.6373, 0.4416], ["In", 0.0004, 0.25, 0.389], ["In", 0.2586, 0.0079, 0.3901], ["In", 0.0057, 0.7545, 0.3907], ["In", 0.2476, 0.5003, 0.3901], ["In", 0.4991, 0.2469, 0.39], ["In", 0.7517, 0.0018, 0.3924], ["In", 0.5044, 0.7469, 0.3947], ["In", 0.7515, 0.5078, 0.392], ["As", 0.125, 0.125, 0.3418], ["As", 0.375, 0.375, 0.3418], ["As", 0.125, 0.625, 0.3418], ["As", 0.375, 0.875, 0.3418], ["As", 0.625, 0.125, 0.3418], ["As", 0.875, 0.375, 0.3418], ["As", 0.625, 0.625, 0.3418], ["As", 0.875, 0.875, 0.3418], ["In", 0.0, 0.0, 0.293], ["In", 0.25, 0.25, 0.293], ["In", 0.0, 0.5, 0.293], ["In", 0.25, 0.75, 0.293], ["In", 0.5, 0.0, 0.293], ["In", 0.75, 0.25, 0.293], ["In", 0.5, 0.5, 0.293], ["In", 0.75, 0.75, 0.293], ["As", 0.125, 0.375, 0.2441], ["As", 0.375, 0.125, 0.2441], ["As", 0.125, 0.875, 0.2441], ["As", 0.375, 0.625, 0.2441], ["As", 0.625, 0.375, 0.2441], ["As", 0.875, 0.125, 0.2441], ["As", 0.625, 0.875, 0.2441], ["As", 0.875, 0.625, 0.2441], ["In", 0.0, 0.25, 0.1953], ["In", 0.25, 0.0, 0.1953], ["In", 0.0, 0.75, 0.1953], ["In", 0.25, 0.5, 0.1953], ["In", 0.5, 0.25, 0.1953], ["In", 0.75, 0.0, 0.1953], ["In", 0.5, 0.75, 0.1953], ["In", 0.75, 0.5, 0.1953], ["As", 0.125, 0.125, 0.1465], ["As", 0.375, 0.375, 0.1465], ["As", 0.125, 0.625, 0.1465], ["As", 0.375, 0.875, 0.1465], ["As", 0.625, 0.125, 0.1465], ["As", 0.875, 0.375, 0.1465], ["As", 0.625, 0.625, 0.1465], ["As", 0.875, 0.875, 0.1465], ["In", 0.997, 0.0011, 0.0953], ["In", 0.2427, 0.2553, 0.0989], ["In", 0.0006, 0.5002, 0.0975], ["In", 0.2497, 0.75, 0.0984], ["In", 0.4966, 0.004, 0.096], ["In", 0.7505, 0.2479, 0.098], ["In", 0.4998, 0.5029, 0.097], ["In", 0.7458, 0.7552, 0.0963], ["As", 0.1317, 0.3853, 0.0491], ["As", 0.3728, 0.1407, 0.0501], ["As", 0.1339, 0.8794, 0.0479], ["As", 0.3727, 0.6278, 0.0478], ["As", 0.6301, 0.3776, 0.0491], ["As", 0.8669, 0.1258, 0.0457], ["As", 0.6157, 0.8747, 0.0451], ["As", 0.8788, 0.6322, 0.0486], ["In", 0.0033, 0.2571, 0.0044], ["In", 0.2468, 0.0223, 0.0003], ["In", 0.0361, 0.7262, 0.004], ["In", 0.2682, 0.4996, 0.993], ["In", 0.475, 0.2913, 0.0013], ["In", 0.7331, 0.0063, 0.9964], ["In", 0.4727, 0.767, 0.9959], ["In", 0.7691, 0.492, 0.0029], ["O", 0.2831, 0.68, 0.8262], ["O", 0.2372, 0.3632, 0.9537], ["O", 0.4987, 0.0461, 0.6517], ["Hf", 0.3375, 0.5901, 0.7608], ["Ti", 0.0628, 0.3729, 0.589], ["Ti", 0.3704, 0.3436, 0.823], ["O", 0.4313, 0.9366, 0.792], ["O", 0.3108, 0.3102, 0.7063], ["O", 0.6136, 0.2254, 0.6712], ["O", 0.9141, 0.8932, 0.6238], ["Ti", 0.8266, 0.1676, 0.586], ["Ti", 0.8333, 0.9559, 0.6648], ["O", 0.6541, 0.3263, 0.7965], ["Hf", 0.3183, 0.315, 0.5883], ["O", 0.451, 0.7943, 0.5028], ["O", 0.3907, 0.3537, 0.8796], ["O", 0.2997, 0.2133, 0.8106], ["O", 0.183, 0.2279, 0.88], ["O", 0.9332, 0.4398, 0.7812], ["O", 0.1156, 0.1329, 0.9833], ["Hf", 0.4241, 0.8219, 0.5649], ["O", 0.5903, 0.7903, 0.5755], ["O", 0.7062, 0.4756, 0.5978], ["Ti", 0.0139, 0.6114, 0.6358], ["Hf", 0.8394, 0.5718, 0.7708], ["Hf", 0.5124, 0.1265, 0.5947], ["O", 0.0646, 0.6174, 0.8461], ["O", 0.8747, 0.5662, 0.6232], ["Hf", 0.6017, 0.6344, 0.8273], ["O", 0.841, 0.8936, 0.9688], ["O", 0.1813, 0.8698, 0.6819], ["O", 0.2986, 0.4485, 0.6276], ["Ti", 0.3724, 0.9345, 0.9123], ["O", 0.5205, 0.9793, 0.5601], ["Hf", 0.7106, 0.3334, 0.8565], ["O", 0.6657, 0.5453, 0.7744], ["Ti", 0.1478, 0.8852, 0.8907], ["O", 0.8319, 0.2755, 0.7213], ["O", 0.9726, 0.2619, 0.601], ["O", 0.8756, 0.8753, 0.7097], ["O", 0.4536, 0.0419, 0.8847], ["O", 0.451, 0.439, 0.9682], ["O", 0.148, 0.1054, 0.516], ["Hf", 0.19, 0.9937, 0.7256], ["Hf", 0.592, 0.6198, 0.5867], ["O", 0.4746, 0.6885, 0.7824], ["O", 0.4597, 0.5538, 0.7118], ["O", 0.2602, 0.5507, 0.9054], ["O", 0.6575, 0.4404, 0.6865], ["O", 0.8206, 0.4407, 0.5096], ["Hf", 0.6063, 0.3507, 0.6261], ["Hf", 0.2251, 0.0261, 0.566], ["O", 0.1388, 0.0728, 0.617], ["O", 0.8859, 0.1088, 0.6508], ["O", 0.6525, 0.0762, 0.946], ["Ti", 0.242, 0.3809, 0.8985], ["Hf", 0.0995, 0.6215, 0.9125], ["O", 0.2687, 0.729, 0.5498], ["O", 0.9595, 0.16, 0.7818], ["Ti", 0.7695, 0.8192, 0.8486], ["O", 0.1644, 0.5581, 0.7756], ["O", 0.509, 0.4888, 0.6222], ["O", 0.6433, 0.8027, 0.8072], ["O", 0.3987, 0.9055, 0.9693], ["O", 0.2434, 0.4181, 0.8321], ["O", 0.9274, 0.0587, 0.561], ["Ti", 0.9386, 0.8381, 0.7591], ["Ti", 0.7495, 0.5523, 0.6619], ["O", 0.4987, 0.168, 0.8203], ["Hf", 0.385, 0.5736, 0.6506], ["O", 0.2657, 0.9582, 0.8621], ["O", 0.1319, 0.5989, 0.9762], ["O", 0.0845, 0.8334, 0.8448], ["O", 0.2294, 0.9997, 0.934], ["O", 0.3674, 0.3557, 0.5279], ["O", 0.5498, 0.557, 0.5334], ["O", 0.6515, 0.5009, 0.8669], ["O", 0.0238, 0.7684, 0.938], ["O", 0.7704, 0.6456, 0.5482], ["O", 0.0916, 0.3146, 0.79], ["Ti", 0.9111, 0.8725, 0.9216], ["Hf", 0.1317, 0.7227, 0.7991], ["O", 0.8231, 0.5926, 0.7097], ["Hf", 0.3642, 0.0564, 0.8239], ["O", 0.048, 0.674, 0.6868], ["Ti", 0.344, 0.6766, 0.8794], ["O", 0.5115, 0.2879, 0.7406], ["O", 0.7893, 0.6394, 0.8268], ["O", 0.8646, 0.7505, 0.8872], ["O", 0.0823, 0.4361, 0.8894], ["Hf", 0.1259, 0.171, 0.8168], ["O", 0.781, 0.8815, 0.5568], ["O", 0.7699, 0.278, 0.6267], ["O", 0.5384, 0.087, 0.7341], ["O", 0.0812, 0.4757, 0.6359], ["O", 0.6911, 0.0783, 0.5932], ["O", 0.8896, 0.3915, 0.9762], ["O", 0.0582, 0.7028, 0.5954], ["O", 0.4338, 0.2597, 0.6343], ["Hf", 0.5323, 0.5242, 0.9237], ["Ti", 0.5986, 0.1824, 0.7794], ["O", 0.6926, 0.9067, 0.6463], ["O", 0.7331, 0.0559, 0.6992], ["O", 0.3014, 0.8949, 0.6012], ["O", 0.0833, 0.8644, 0.7605], ["O", 0.4527, 0.1833, 0.9527], ["O", 0.8099, 0.2063, 0.8594], ["O", 0.5729, 0.2654, 0.5739], ["O", 0.6661, 0.7186, 0.8798], ["Hf", 0.1964, 0.3968, 0.6816], ["O", 0.4292, 0.459, 0.7873], ["Hf", 0.5639, 0.4434, 0.7415], ["O", 0.2514, 0.6915, 0.6411], ["O", 0.3176, 0.0785, 0.7087], ["O", 0.054, 0.3104, 0.7037], ["Ti", 0.5929, 0.9929, 0.6929], ["O", 0.9403, 0.8707, 0.5083], ["O", 0.4678, 0.5905, 0.866], ["O", 0.106, 0.8986, 0.5658], ["O", 0.0272, 0.9703, 0.9161], ["O", 0.2554, 0.7358, 0.7471], ["O", 0.1743, 0.2853, 0.6319], ["O", 0.2594, 0.5504, 0.7016], ["O", 0.8588, 0.8982, 0.8026], ["O", 0.5587, 0.8638, 0.7196], ["O", 0.7168, 0.0995, 0.7939], ["O", 0.6082, 0.2814, 0.8991], ["Hf", 0.0543, 0.1675, 0.6516], ["Ti", 0.5514, 0.1455, 0.9156], ["Ti", 0.9474, 0.4017, 0.9211], ["Ti", 0.6664, 0.9201, 0.5874], ["O", 0.9592, 0.6929, 0.7738], ["Ti", 0.9473, 0.916, 0.5666], ["O", 0.8422, 0.4244, 0.8802], ["O", 0.6643, 0.6563, 0.647], ["O", 0.1708, 0.3289, 0.5529], ["Ti", 0.9636, 0.2928, 0.7508], ["Hf", 0.4285, 0.193, 0.6963], ["O", 0.4718, 0.6573, 0.9459], ["O", 0.3212, 0.9423, 0.5211], ["Hf", 0.8572, 0.0794, 0.8273], ["Ti", 0.7635, 0.2006, 0.6786], ["O", 0.9943, 0.2558, 0.9324], ["O", 0.8065, 0.9465, 0.8768], ["Ti", 0.1864, 0.7286, 0.6927], ["O", 0.348, 0.1472, 0.5726], ["O", 0.4152, 0.8102, 0.8859], ["O", 0.0195, 0.1019, 0.857], ["Ti", 0.1917, 0.7832, 0.5932], ["O", 0.2159, 0.7557, 0.9071], ["O", 0.9862, 0.4787, 0.5559], ["O", 0.0735, 0.0845, 0.7058], ["O", 0.2054, 0.0445, 0.789], ["Hf", 0.0947, 0.1286, 0.9191], ["Ti", 0.5221, 0.8314, 0.7738], ["O", 0.9374, 0.5634, 0.9254], ["Hf", 0.79, 0.5945, 0.8933], ["O", 0.4401, 0.6823, 0.6053], ["Ti", 0.8234, 0.5163, 0.5628], ["Hf", 0.0896, 0.4666, 0.8184], ["O", 0.6923, 0.5486, 0.946], ["O", 0.7908, 0.2294, 0.5397]]}, "structure_after_r2scan": {"lattice_angstrom": [[12.219, 0.0, 0.0], [0.0, 12.219, 0.0], [0.0, 0.0, 31.28]], "sites_fractional": [["In", 0.0119, 0.0193, 0.4867], ["In", 0.2387, 0.241, 0.4936], ["In", 0.9805, 0.479, 0.4862], ["In", 0.2761, 0.7789, 0.4838], ["In", 0.4752, 0.9627, 0.4881], ["In", 0.7535, 0.287, 0.4821], ["In", 0.4566, 0.4647, 0.4921], ["In", 0.7882, 0.7676, 0.4993], ["As", 0.1225, 0.367, 0.4414], ["As", 0.3786, 0.1257, 0.4437], ["As", 0.1291, 0.8823, 0.4378], ["As", 0.364, 0.6125, 0.4406], ["As", 0.6062, 0.3819, 0.4379], ["As", 0.8715, 0.1339, 0.4406], ["As", 0.6388, 0.8686, 0.4451], ["As", 0.8802, 0.6317, 0.4417], ["In", 0.9981, 0.2472, 0.3896], ["In", 0.2559, 0.0053, 0.3908], ["In", 0.0046, 0.7532, 0.3911], ["In", 0.2445, 0.4965, 0.39], ["In", 0.4967, 0.2443, 0.3903], ["In", 0.7489, 0.9985, 0.3925], ["In", 0.5022, 0.7439, 0.3953], ["In", 0.7499, 0.5048, 0.3925], ["As", 0.125, 0.125, 0.3418], ["As", 0.375, 0.375, 0.3418], ["As", 0.125, 0.625, 0.3418], ["As", 0.375, 0.875, 0.3418], ["As", 0.625, 0.125, 0.3418], ["As", 0.875, 0.375, 0.3418], ["As", 0.625, 0.625, 0.3418], ["As", 0.875, 0.875, 0.3418], ["In", 0.0, 0.0, 0.293], ["In", 0.25, 0.25, 0.293], ["In", 0.0, 0.5, 0.293], ["In", 0.25, 0.75, 0.293], ["In", 0.5, 0.0, 0.293], ["In", 0.75, 0.25, 0.293], ["In", 0.5, 0.5, 0.293], ["In", 0.75, 0.75, 0.293], ["As", 0.125, 0.375, 0.2441], ["As", 0.375, 0.125, 0.2441], ["As", 0.125, 0.875, 0.2441], ["As", 0.375, 0.625, 0.2441], ["As", 0.625, 0.375, 0.2441], ["As", 0.875, 0.125, 0.2441], ["As", 0.625, 0.875, 0.2441], ["As", 0.875, 0.625, 0.2441], ["In", 0.0, 0.25, 0.1953], ["In", 0.25, 0.0, 0.1953], ["In", 0.0, 0.75, 0.1953], ["In", 0.25, 0.5, 0.1953], ["In", 0.5, 0.25, 0.1953], ["In", 0.75, 0.0, 0.1953], ["In", 0.5, 0.75, 0.1953], ["In", 0.75, 0.5, 0.1953], ["As", 0.125, 0.125, 0.1465], ["As", 0.375, 0.375, 0.1465], ["As", 0.125, 0.625, 0.1465], ["As", 0.375, 0.875, 0.1465], ["As", 0.625, 0.125, 0.1465], ["As", 0.875, 0.375, 0.1465], ["As", 0.625, 0.625, 0.1465], ["As", 0.875, 0.875, 0.1465], ["In", 0.9972, 0.0004, 0.0952], ["In", 0.2436, 0.2547, 0.0981], ["In", 0.0024, 0.4992, 0.0971], ["In", 0.2491, 0.7495, 0.0979], ["In", 0.4949, 0.007, 0.0966], ["In", 0.7507, 0.2476, 0.0972], ["In", 0.5006, 0.5021, 0.0964], ["In", 0.7466, 0.7543, 0.0966], ["As", 0.1339, 0.3857, 0.0479], ["As", 0.3734, 0.1403, 0.0486], ["As", 0.1334, 0.8788, 0.0472], ["As", 0.371, 0.6256, 0.0475], ["As", 0.6297, 0.376, 0.0474], ["As", 0.8683, 0.1244, 0.0449], ["As", 0.6161, 0.8771, 0.0471], ["As", 0.8815, 0.6336, 0.0483], ["In", 0.0082, 0.2533, 0.004], ["In", 0.2498, 0.017, 0.9988], ["In", 0.0377, 0.7254, 0.0022], ["In", 0.2714, 0.4982, 0.9902], ["In", 0.4736, 0.291, 0.9986], ["In", 0.7339, 0.0027, 0.997], ["In", 0.4715, 0.7731, 0.9994], ["In", 0.776, 0.4887, 0.0037], ["O", 0.2828, 0.6701, 0.8244], ["O", 0.24, 0.3568, 0.9531], ["O", 0.4998, 0.0353, 0.6507], ["Hf", 0.3361, 0.5791, 0.7599], ["Ti", 0.062, 0.3622, 0.5883], ["Ti", 0.3673, 0.334, 0.822], ["O", 0.4266, 0.9202, 0.7906], ["O", 0.3097, 0.2976, 0.7053], ["O", 0.6143, 0.2156, 0.6714], ["O", 0.914, 0.8814, 0.6226], ["Ti", 0.8269, 0.1565, 0.5851], ["Ti", 0.8341, 0.9454, 0.6638], ["O", 0.6509, 0.3149, 0.7964], ["Hf", 0.318, 0.3046, 0.5882], ["O", 0.4497, 0.7864, 0.5017], ["O", 0.3873, 0.3362, 0.8782], ["O", 0.3009, 0.2012, 0.8105], ["O", 0.181, 0.2195, 0.8792], ["O", 0.9324, 0.4304, 0.7807], ["O", 0.1188, 0.1295, 0.9823], ["Hf", 0.4234, 0.8098, 0.5639], ["O", 0.5893, 0.7798, 0.5747], ["O", 0.7048, 0.4635, 0.5968], ["Ti", 0.0142, 0.5999, 0.6337], ["Hf", 0.8384, 0.562, 0.7707], ["Hf", 0.5118, 0.116, 0.5938], ["O", 0.065, 0.6082, 0.8456], ["O", 0.874, 0.5535, 0.6231], ["Hf", 0.6008, 0.624, 0.8271], ["O", 0.8365, 0.8848, 0.9692], ["O", 0.1796, 0.8575, 0.6805], ["O", 0.2997, 0.4371, 0.6275], ["Ti", 0.366, 0.9226, 0.9112], ["O", 0.5196, 0.9692, 0.5592], ["Hf", 0.7106, 0.3249, 0.8557], ["O", 0.6655, 0.5331, 0.775], ["Ti", 0.1401, 0.8756, 0.8913], ["O", 0.8332, 0.2639, 0.721], ["O", 0.9724, 0.2498, 0.6], ["O", 0.8752, 0.8656, 0.709], ["O", 0.4486, 0.0302, 0.8846], ["O", 0.4529, 0.4401, 0.9658], ["O", 0.1479, 0.0998, 0.5164], ["Hf", 0.1903, 0.9812, 0.7243], ["Hf", 0.5926, 0.6092, 0.5864], ["O", 0.4746, 0.6766, 0.7821], ["O", 0.4594, 0.5413, 0.7114], ["O", 0.261, 0.5447, 0.9055], ["O", 0.6575, 0.4298, 0.6866], ["O", 0.8205, 0.4325, 0.5092], ["Hf", 0.6064, 0.3402, 0.626], ["Hf", 0.2255, 0.0165, 0.5652], ["O", 0.1386, 0.0621, 0.6164], ["O", 0.8871, 0.0969, 0.6498], ["O", 0.6489, 0.0622, 0.9455], ["Ti", 0.2407, 0.3663, 0.8976], ["Hf", 0.0998, 0.6147, 0.9119], ["O", 0.2683, 0.7188, 0.5488], ["O", 0.9626, 0.1489, 0.7805], ["Ti", 0.767, 0.8097, 0.8483], ["O", 0.163, 0.547, 0.7753], ["O", 0.5093, 0.4777, 0.6219], ["O", 0.6406, 0.7931, 0.8072], ["O", 0.3874, 0.9031, 0.9702], ["O", 0.2422, 0.4097, 0.8321], ["O", 0.9288, 0.0472, 0.5585], ["Ti", 0.9376, 0.8282, 0.7587], ["Ti", 0.7498, 0.5425, 0.6625], ["O", 0.5019, 0.1434, 0.8185], ["Hf", 0.3853, 0.5627, 0.65], ["O", 0.264, 0.9435, 0.8612], ["O", 0.1322, 0.5962, 0.9756], ["O", 0.0821, 0.8236, 0.8443], ["O", 0.2227, 0.9917, 0.9322], ["O", 0.3664, 0.3476, 0.5279], ["O", 0.5454, 0.5511, 0.5331], ["O", 0.6524, 0.4921, 0.8671], ["O", 0.0259, 0.7659, 0.9356], ["O", 0.7669, 0.6348, 0.5486], ["O", 0.0922, 0.305, 0.7895], ["Ti", 0.9047, 0.8675, 0.9212], ["Hf", 0.13, 0.7131, 0.7983], ["O", 0.8215, 0.5862, 0.71], ["Hf", 0.3633, 0.0415, 0.8231], ["O", 0.0461, 0.6619, 0.6849], ["Ti", 0.3394, 0.6673, 0.8776], ["O", 0.5084, 0.2764, 0.7408], ["O", 0.7897, 0.6338, 0.8258], ["O", 0.863, 0.7438, 0.8872], ["O", 0.0831, 0.4266, 0.8889], ["Hf", 0.1264, 0.1596, 0.8152], ["O", 0.7806, 0.869, 0.5563], ["O", 0.7706, 0.2659, 0.6263], ["O", 0.5396, 0.0746, 0.7328], ["O", 0.082, 0.4645, 0.6349], ["O", 0.6923, 0.0676, 0.5918], ["O", 0.8944, 0.3869, 0.9765], ["O", 0.0566, 0.6926, 0.5931], ["O", 0.4346, 0.2479, 0.6339], ["Hf", 0.5409, 0.5322, 0.9259], ["Ti", 0.5992, 0.1689, 0.7782], ["O", 0.6937, 0.8953, 0.645], ["O", 0.733, 0.0441, 0.6976], ["O", 0.3008, 0.8838, 0.6003], ["O", 0.0826, 0.8546, 0.76], ["O", 0.4522, 0.1784, 0.9515], ["O", 0.8153, 0.2012, 0.8562], ["O", 0.5726, 0.2551, 0.5735], ["O", 0.6658, 0.7077, 0.8795], ["Hf", 0.1966, 0.3861, 0.6809], ["O", 0.429, 0.451, 0.7873], ["Hf", 0.5634, 0.4312, 0.7417], ["O", 0.2498, 0.679, 0.6396], ["O", 0.3188, 0.0654, 0.7075], ["O", 0.0542, 0.3013, 0.7032], ["Ti", 0.5929, 0.98, 0.6917], ["O", 0.9388, 0.8609, 0.5075], ["O", 0.4688, 0.5858, 0.8683], ["O", 0.1063, 0.8891, 0.5642], ["O", 0.0193, 0.9652, 0.9167], ["O", 0.254, 0.7246, 0.7458], ["O", 0.1742, 0.2745, 0.6311], ["O", 0.2579, 0.5392, 0.7009], ["O", 0.8574, 0.8868, 0.8021], ["O", 0.5584, 0.8505, 0.7182], ["O", 0.7212, 0.0899, 0.7918], ["O", 0.6109, 0.262, 0.8962], ["Hf", 0.0548, 0.157, 0.6507], ["Ti", 0.5485, 0.1321, 0.915], ["Ti", 0.9485, 0.3941, 0.9208], ["Ti", 0.6658, 0.9091, 0.5866], ["O", 0.9595, 0.6829, 0.7731], ["Ti", 0.9479, 0.9034, 0.5656], ["O", 0.8436, 0.417, 0.8795], ["O", 0.665, 0.6455, 0.6466], ["O", 0.1708, 0.3203, 0.5525], ["Ti", 0.9649, 0.2833, 0.7504], ["Hf", 0.4288, 0.181, 0.6957], ["O", 0.4956, 0.6635, 0.9513], ["O", 0.3195, 0.9336, 0.52], ["Hf", 0.8591, 0.0707, 0.8262], ["Ti", 0.7642, 0.1895, 0.6782], ["O", 0.9923, 0.2475, 0.9317], ["O", 0.8056, 0.9391, 0.8761], ["Ti", 0.185, 0.7162, 0.6913], ["O", 0.3477, 0.1372, 0.572], ["O", 0.4145, 0.7979, 0.8874], ["O", 0.0213, 0.0899, 0.8555], ["Ti", 0.1906, 0.773, 0.5922], ["O", 0.2154, 0.7479, 0.9061], ["O", 0.9852, 0.4687, 0.5559], ["O", 0.0757, 0.0738, 0.7049], ["O", 0.206, 0.0334, 0.7875], ["Hf", 0.0926, 0.12, 0.9184], ["Ti", 0.5213, 0.8187, 0.7726], ["O", 0.9399, 0.557, 0.9247], ["Hf", 0.7934, 0.586, 0.8924], ["O", 0.4404, 0.6718, 0.6054], ["Ti", 0.8216, 0.5058, 0.5626], ["Hf", 0.0877, 0.4567, 0.8183], ["O", 0.7029, 0.5429, 0.946], ["O", 0.7918, 0.2205, 0.5392]]}, "definitions": "The barrier for holes is the channel's valence edge less the insulator's, and that for electrons is the insulator's conduction edge less the channel's. By our own rule, the glass's valence edge passes over one filled level for every 20 anions, which in oxides usually puts it 0.2 to 0.7 eV under the highest, and with nitrogen can put it further. Its conduction edge passes over up to as many empty levels that are spread over fewer than ten atoms.", "run_times": ["r²SCAN and HSE06 on the channel's crystal in our DFT code (8 atoms): 52 s on 16 vCPUs (AMD EPYC).", "melt, quench and vibrations of the glass with PET-MAD, 6 runs (102 atoms): 2,140 to 2,190 s each on 4 vCPUs (AMD EPYC).", "r²SCAN relaxation of the glass in our DFT code, 6 runs (102 atoms): 198 to 529 s each on 16 vCPUs (AMD EPYC, Intel Xeon).", "levels of the glass in our DFT code, once with HSE06 and twice with dielectric-dependent PBE0, 6 runs (102 atoms): 435 to 1,007 s each on 16 vCPUs (AMD EPYC, Intel Xeon).", "melt and quench of the insulator on the channel with PET-MAD, 10 runs (250 atoms): 838 to 1,617 s each on 16 vCPUs (AMD EPYC, Intel Xeon).", "r²SCAN relaxation of the stack in our DFT code, 10 runs (250 atoms): 435 to 1,362 s each on 16 vCPUs (AMD EPYC, Intel Xeon)."]}